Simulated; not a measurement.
{"formula": "ZnS", "space_group": "R3m", "property": "effective masses", "method": {"name": "HSE06 with spin–orbit coupling for the holes and without phonons, as the bare bands' conductivity masses, averaged over each edge's carriers at 300 K", "program": "dft", "known_error": "In our tests on 15 crystals without moments and with gaps over 1 eV, HSE06's electron masses were typically 10% from the measured ones, while holes' are less sure."}, "notes": ["The remaining notes are on the crystal's structure and ground state.", "The gap in r²SCAN is typically 20 to 30% too narrow, by our tests."], "values": {"electron_mass_mₑ": 0.21, "electron_density_of_states_mass_mₑ": 0.2, "effective_density_of_conduction_states_at_300_K_per_cm3": 2.3e+18, "hole_mass_mₑ": 1.3, "hole_mass_in_the_lightest_direction_mₑ": 1.2, "hole_mass_in_the_heaviest_direction_mₑ": 1.7, "hole_density_of_states_mass_mₑ": 1.4, "effective_density_of_valence_states_at_300_K_per_cm3": 4.1e+19}, "measured": ["Measured on ZnS (phase not stated): electron mass 0.28 m_e (at Γ).", "Measured on ZnS (F-43m): electron mass 0.2 m_e (infrared cyclotron resonance in pulsed fields).", "Measured on ZnS (hexagonal (C6v)): electron mass 0.28 m_e (single crystal).", "Measured on ZnS (phase not stated): hole mass 0.59 m_e.", "Measured on ZnS (phase not stated): hole mass 0.57 m_e (average weighted mass).", "Measured on ZnS (phase not stated): hole mass 0.58 m_e."], "structure": {"cell": {"a": 3.81, "c": 168.079}, "sites": [["Zn", "3a", 0, 0, 0], ["Zn", "3a", 0, 0, 0.0371], ["Zn", "3a", 0, 0, 0.0926], ["Zn", "3a", 0, 0, 0.1482], ["Zn", "3a", 0, 0, 0.1852], ["Zn", "3a", 0, 0, 0.2408], ["Zn", "3a", 0, 0, 0.2963], ["Zn", "3a", 0, 0, 0.3519], ["Zn", "3a", 0, 0, 0.4074], ["Zn", "3a", 0, 0, 0.463], ["Zn", "3a", 0, 0, 0.5371], ["Zn", "3a", 0, 0, 0.5926], ["Zn", "3a", 0, 0, 0.6482], ["Zn", "3a", 0, 0, 0.7223], ["Zn", "3a", 0, 0, 0.7778], ["Zn", "3a", 0, 0, 0.8334], ["Zn", "3a", 0, 0, 0.8889], ["Zn", "3a", 0, 0, 0.9445], ["S", "3a", 0, 0, 0.0139], ["S", "3a", 0, 0, 0.051], ["S", "3a", 0, 0, 0.1065], ["S", "3a", 0, 0, 0.162], ["S", "3a", 0, 0, 0.1991], ["S", "3a", 0, 0, 0.2547], ["S", "3a", 0, 0, 0.3102], ["S", "3a", 0, 0, 0.3658], ["S", "3a", 0, 0, 0.4213], ["S", "3a", 0, 0, 0.4769], ["S", "3a", 0, 0, 0.551], ["S", "3a", 0, 0, 0.6065], ["S", "3a", 0, 0, 0.662], ["S", "3a", 0, 0, 0.7361], ["S", "3a", 0, 0, 0.7917], ["S", "3a", 0, 0, 0.8473], ["S", "3a", 0, 0, 0.9028], ["S", "3a", 0, 0, 0.9584]], "relaxed_in": "r²SCAN", "starting_structure": "a calculated one from the Materials Project"}, "ground_state": {"method": "r²SCAN", "program": "dft", "energy_above_hull_meV_per_atom": 0, "magnetic_order": "none"}, "notes_on_the_results": {"notes": ["Electrons at 300 K, from the DFT code's levels in HSE06, without spin–orbit coupling, which in r²SCAN hardly moves the levels near the edge. The sums are on a k-mesh of 37,632 points, calculated only where there are carriers. HSE06's levels were found at 59 distinct points, and give a gap of 3.39 eV. The electrons lie in one valley at Γ.", "Over all their valleys, the conductivity mass is 0.21 mₑ in all directions. The density-of-states mass is 0.20 mₑ, and so the complexity factor is 1.0, which is that mass over the conductivity mass's harmonic mean in all three directions, both unrounded, to the power 3/2. Somewhere among the calculated states within 0.1 eV of the edge, the band meets the next. At the centre of the edge's valley, the two are 0.21 eV apart.", "The sums are corrected by the error that their k-mesh leaves in r²SCAN. That correction lowers the mean mass by 3%.", "The electrons' k-points were shared among 5 runs, each of which made HSE06 self-consistent anew, so they took more computing than one run would need.", "Holes at 300 K, from the DFT code's levels in HSE06, with spin–orbit coupling. The sums are on a k-mesh of 1,944 points, calculated only where there are carriers. HSE06's levels were found at 31 distinct points, and give a gap of 3.36 eV. The holes lie in one valley at Γ.", "Over all their valleys, the conductivity mass is 1.19 mₑ in the ab plane and 1.66 along c, with a harmonic mean of 1.32. The density-of-states mass is 1.39 mₑ, and so the complexity factor is 1.1, which is that mass over the conductivity mass's harmonic mean in all three directions, both unrounded, to the power 3/2. Somewhere among the calculated states within 0.1 eV of the edge, the band meets the next. At the centre of the edge's valley, the next three bands lie 4, 30 and 36 meV lower.", "A correction from r²SCAN for the sums' k-mesh changes the mean mass by under 3%.", "The holes' k-points were shared among 5 runs, each of which made HSE06 self-consistent anew, so they took more computing than one run would need."]}, "run_times": {"this_property": ["HSE06 single point with band energies, 6 runs (36 atoms): from 2.3 min (25 k-points, bands at 3 k-points) to 5.7 min (25 k-points, bands at 14 k-points) on 32 vCPUs (Intel Xeon), summing to 24 min.", "r²SCAN single point with band energies, 10 runs (36 atoms, 25 k-points): from 17 s (bands at 9 k-points) to 79 s (bands at 44 k-points) on 32 vCPUs (Intel Xeon), summing to 8.1 min.", "r²SCAN+SOC single point with band energies, 39 runs (36 atoms, 25 k-points): from 3.0 min (bands at 8 k-points) to 9.7 min (bands at 21 k-points) on 32 vCPUs (Intel Xeon), summing to 3.8 h.", "HSE06+SOC single point with band energies, 5 runs (36 atoms, 25 k-points): from 19 min (bands at 2 k-points) to 65 min (bands at 7 k-points) on 16 vCPUs (Intel Xeon), summing to 3.4 h.", "Together these used 194 vCPU-hours."]}}